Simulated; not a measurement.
{"formula": "Rb2Pt3S4", "space_group": "Fmmm", "property": "point defect", "of": {"defect": "interstitial Pt"}, "method": {"name": "HSE06 supercell at one k-point, with the atoms held where r²SCAN+rVV10 left them after a search in PBEsol, and corrected for its size", "program": "VASP 6.6.1, with our DFT code for the band gap and the permittivities, and pydefect 0.10.1 for the correction"}, "notes": ["Charges from +4 to −2 were calculated, in a supercell of 54 atoms whose images lie 10.9 Å apart. There, at one mean-value k-point, away from Γ, VASP relaxed 20 defect structures with PBEsol, and then, with r²SCAN+rVV10, the best at each charge that the defect held. A relaxation stops, often at its first step in the second functional, once it is predicted to gain under 4 meV more in the first or 8 meV in the second, and that gain is counted. One that runs out of steps may have up to 50 meV left. The size correction (after Kumagai and Oba) uses a static permittivity of 6.9 to 10.1 by axis.", "Where Pt has a partly filled d or f shell, its levels are less sure, since its structures and spins come from semilocal functionals, and a hybrid too can misplace such a shell.", "Each charge's spin was chosen at a k-point that splits degenerate levels, and in PBEsol unless another came close there, so a higher one may be the true one. Only its likeliest places were calculated, so a lower one may have been missed. Only the nearest neighbours are listed, so longer bonds may be left out.", "The remaining notes are on the crystal's structure and ground state.", "The gap in r²SCAN+rVV10 is typically 20 to 30% too narrow, by our tests."], "caution": "Some of these results are doubtful; see the notes after them.", "structure": {"cell": {"a": 6.344, "b": 10.894, "c": 12.715}, "sites": [["Rb", "8i", 0, 0, 0.3479], ["Pt", "4a", 0, 0, 0], ["Pt", "8e", 0.25, 0.25, 0], ["S", "16m", 0, 0.1671, 0.1172]], "relaxed_in": "r²SCAN+rVV10", "starting_structure": "a measured one from the Crystallography Open Database"}, "values": {"host_band_gap_eV": 2.37, "stable_charges": [1, 0], "transition_levels": [{"charges": "+1/0", "above_valence_band_eV": 0.55, "below_conduction_band_eV": 1.82}]}, "ground_state": {"method": "r²SCAN+rVV10", "program": "our DFT code", "energy_above_hull_meV_per_atom": 16, "magnetic_order": "none"}, "notes_on_the_results": {"notes": ["VASP then ran HSE06 on four of the defect's structures and on the perfect cell, with the atoms held. Those are the states that were stable in r²SCAN or might become so, with any other spin that lay lowest in PBEsol but that neither of the two could hold, and the hybrid hasn't tested any other charge. The valence-band top is the perfect cell's highest level, moved by r²SCAN's step from its k-point to the true top, and the gap of 2.4 eV is HSE06's by our DFT code. These values leave out spin–orbit coupling, which narrows the ground state's gap by 0.02 eV.", "As the Fermi level rises through the gap, the defect's charge goes from +1 to 0. (+1/0) lies 0.55 eV above the valence-band top and 1.82 eV below the conduction-band bottom. No negative state was found to be stable in the gap (though the crossing (0/−2) lies only 0.17 eV inside the conduction band).", "Counting from the valence-band top, the study from r²SCAN+rVV10's energies, in the same gap, has (+2/+1) at 0.20 eV; (+1/0) at 0.61 eV.", "At a charge of +1, with one unpaired electron and 41% of the atoms' spin on one Pt, it has 3 S at 2.29 to 2.41 Å. At a charge of 0, it has 3 S at 2.26 to 2.42 Å.", "Another form of this crystal is 1 meV per atom lower, so this one may be unstable to a distortion that this supercell can't hold."], "on_the_method": {"known_error": "This sort of defect wasn't checked systematically, but donors' levels deeper than 0.1 eV were 0.3 eV from measured ones on average, and anion vacancies' 0.5 eV."}}, "run_times": {"this_property": ["Our DFT code, r²SCAN single point, 2 runs (9 atoms): 6 s (45 k-points) and 10 s (180 k-points) on 4 vCPUs (AMD EPYC).", "Our DFT code, r²SCAN single point with band energies, 3 runs (9 atoms, 45 k-points): from 6 s (bands at 15 k-points) to 13 s (bands at 60 k-points) on 4 vCPUs (AMD EPYC), summing to 27 s.", "Our DFT code, HSE06 single point with band energies (9 atoms, 45 k-points, bands at 6 k-points): 73 s on 16 vCPUs (Intel Xeon).", "Our DFT code, r²SCAN single point with band energies (9 atoms, 5×5×5 k-mesh, bands at 4 k-points): 12 s on 4 vCPUs (Intel Xeon).", "Our DFT code, r²SCAN DFPT Γ-point phonons, permittivity and Born charges with their ground state (9 atoms, 105 k-points, further k-points of its own for the field's response): 27 s on 16 vCPUs (AMD EPYC).", "pydefect, finite-size charge corrections, 29 runs: 1 to 3 s each on 4 vCPUs (AMD EPYC), summing to 74 s.", "Its runs, timed or not, include those on the perfect crystal, and the semilocal search for the defect's structures."]}}